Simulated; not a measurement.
{"formula": "AgAuF5", "space_group": "C2/c", "property": "effective masses", "method": {"name": "r²SCAN+rVV10 without spin–orbit coupling or phonons, as the bare bands' conductivity masses, averaged over each edge's carriers at 300 K", "program": "The DFT code and BoltzTraP2 26.3.1", "known_error": "We have no test on magnets or on bands as narrow as its holes', whose masses depend strongly on the functional, and whose real carriers often hop as small polarons."}, "notes": ["A carrier's mass is the harmonic mean over directions.", "The distance to the next band is the least at one k-point, among the states within 0.1 eV of the edge.", "Spin–orbit coupling on its heavy atoms can change the masses markedly.", "The moments are held in their order, which a real crystal may have lost at 300 K. Another order, even of nearly the same energy, can halve or double a heavy mass.", "The remaining notes are on the crystal's structure and ground state.", "Without a U, the gap in r²SCAN+rVV10 of a compound with moments on an open d shell can be several times too narrow.", "r²SCAN+rVV10 can choose the wrong magnetic order, or give one to a crystal that really has none."], "caution": "Some of these results are doubtful; see the notes after them.", "values": {"electron_mass_mₑ": 2.5, "electron_masses_by_direction_mₑ": {"along c": 0.94, "along b": 15, "normal to the bc plane": 21}, "electron_density_of_states_mass_mₑ": 6.0, "effective_density_of_conduction_states_at_300_K_per_cm3": 3.7e+20, "distance_to_the_next_conduction_band_of_its_spin_eV": 0.0, "hole_mass_mₑ": 4.4, "hole_masses_by_direction_mₑ": {"at 5° from [101]": 2.5, "along b": 5.3, "at 16° from [10−1]": 10}, "hole_density_of_states_mass_mₑ": 5.4, "effective_density_of_valence_states_at_300_K_per_cm3": 3.2e+20, "distance_to_the_next_valence_band_of_its_spin_eV": 0.0}, "structure": {"cell": {"a": 6.434, "b": 7.357, "c": 7.851, "beta": 90.61}, "sites": [["Ag", "4a", 0, 0, 0], ["Au", "4e", 0, 0.4303, 0.25], ["F", "4e", 0, 0.9179, 0.25], ["F", "8f", 0.1362, 0.2423, 0.3814], ["F", "8f", 0.1432, 0.395, 0.8935]], "relaxed_in": "r²SCAN+rVV10", "starting_structure": "a calculated one from the Alexandria database"}, "ground_state": {"method": "r²SCAN+rVV10", "program": "dft", "energy_above_hull_meV_per_atom": 37, "magnetic_order": "antiferromagnetic"}, "notes_on_the_results": {"notes": ["The gap of these bands, 0.75 eV, is well under HSE06's, 2.54, so their edges may be other states than the real ones, or have other shapes.", "The magnetic cell is twice as large as the crystal's primitive cell. That folds the bands, so the next band can be the same one, brought from another wavevector.", "The remaining notes are on the crystal's structure and ground state.", "Another structure of this formula, one built by analogy with a form of CuAuF₅, in space group P-1, lies 30 meV per atom below the crystal."]}, "run_times": {"this_property": ["r²SCAN+rVV10 single point with band energies, 8 runs (28 atoms, 120 k-points, spin-polarised): from 40 s (bands at 52 k-points) to 86 s (bands at 160 k-points) on 16 vCPUs (AMD EPYC), summing to 9.1 min.", "BoltzTraP2, band interpolation and Boltzmann transport (28 atoms, 16 bands, 568 irreducible k-points): 6 s on 4 vCPUs (AMD EPYC).", "Together these used 2.4 vCPU-hours."]}}